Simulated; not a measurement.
{"formula": "Na2Cd(SO4)2·4H2O", "space_group": "P2_1/c", "property": "lattice thermal conductivity", "of": {"temperature_K": 600}, "method": {"name": "the phonons' Boltzmann equation with three-phonon, four-phonon and isotope scattering, and wave-like tunnelling between branches, on forces from r²SCAN", "program": "The DFT code, phono3py 4.13 and FourPhonon 1.3, with our own scripts for the force constants", "known_error": "In our tests near 300 K, some in PBEsol, crystals that were too anharmonic for this method or had imaginary modes came out at 0.3 to 4 times the measured value."}, "notes": ["An element's sites are numbered in the order in which the structure lists them.", "Wavevectors q are in the reciprocal axes of the conventional cell.", "The remaining notes are on the crystal's structure and ground state.", "The gap in r²SCAN is typically 20 to 30% too narrow, by our tests."], "caution": "Some of these results are doubtful; see the notes after them.", "structure": {"cell": {"a": 5.519, "b": 8.395, "c": 11.275, "beta": 98.44}, "sites": [["Na", "4e", 0.1207, 0.0754, 0.3667], ["Cd", "2a", 0, 0, 0], ["H", "4e", 0.22, 0.6488, 0.332], ["H", "4e", 0.2412, 0.0367, 0.806], ["H", "4e", 0.2515, 0.7133, 0.0148], ["H", "4e", 0.3421, 0.7105, 0.6381], ["S", "4e", 0.3834, 0.2091, 0.6374], ["O", "4e", 0.127, 0.549, 0.3204], ["O", "4e", 0.193, 0.7301, 0.5811], ["O", "4e", 0.2109, 0.092, 0.5766], ["O", "4e", 0.3442, 0.1319, 0.0808], ["O", "4e", 0.3558, 0.2193, 0.7672], ["O", "4e", 0.3578, 0.6623, 0.8699]], "relaxed_in": "r²SCAN", "starting_structure": "a measured one from the Crystallography Open Database"}, "values": {"conductivity_W_per_m_K": null}, "ground_state": {"method": "r²SCAN", "program": "dft", "energy_above_hull_meV_per_atom": 1, "magnetic_order": "none"}, "notes_on_the_results": {"notes": ["The conductivity isn't settled, since at 600 K the calculated widths of its phonons are on average 36.1% of their frequencies, counting none as over 100%, and we trust this perturbation theory only up to 8%. Without four-phonon scattering, whose calculated rates are unsure once they are so high, the mean width would be 9.0%. The fitted force constants give no imaginary phonon.", "The solution itself came to 1.61 W/(m K), as a mean over directions. That and the figures below may be far off, and count as no values. In our tests, crystals that were too anharmonic mostly came out at 0.4 to 0.9 times their measured conductivities, but CuI at 4 times. The force constants were fitted to the forces in 70 randomly displaced supercells, with Born charges found by perturbation theory with r²SCAN.", "By direction, the solution came to 1.52 W/(m K) along a, 1.83 along b and 1.46 along c, and its principal values are 1.43, 1.56 and 1.83. The lowest lies 24° from c.", "The heat capacity is 3.01 MJ/(m³ K). In displacements as large as classical thermal motion's, the cubic forces are 23% of the harmonic ones. The strongest bonds set that figure, which says little of a loosely held atom. Over all the modes, most of which carry little heat, the phonons' widths are on average 36.1% of their frequencies, and would be 9.0% without four-phonon scattering. Four-phonon collisions make 39% of the scattering of those that carry the heat.", "Half of the heat is carried by phonons below 35 cm⁻¹, and nine tenths below 144, in a spectrum that reaches 3511 and whose widest gap runs from 1680 to 3326. Half is carried by free paths of over 3.8 nm, in modes that hold 0.29% of the heat capacity. Half is carried by phonons that are faster than 2.2 km/s, and half by those that live longer than 1.6 ps. These medians follow whichever modes still carry the heat, so more scattering can raise them.", "By frequency, in steps of 25 cm⁻¹ from zero, the shares of the heat are 21, 52, 12, 2, 2, 1, 2, 1, 1 and 0%, with 5% above 250. By branch, counted from the lowest at each wavevector, the first 6 carry 37, 26, 13, 3, 5 and 0%, and the other 144 together 15%.", "These are the 8 modes with the largest shares of the heat on this mesh of 105 wavevectors, each with its number of equivalent wavevectors, its frequency, speed and lifetime, and their joint share: branch 1 at q = (1/7, 1/5, 0), ×4, 25 cm⁻¹, 2.1 km/s, 4.9 ps, 6.5%; branch 1 at q = (1/7, 0, 0), ×2, 22 cm⁻¹, 2.5 km/s, 5.1 ps, 5.4%; branch 3 at q = (1/7, 0, 0), ×2, 38 cm⁻¹, 3.7 km/s, 2.1 ps, 5.2%; branch 1 at q = (0, 1/5, 0), ×2, 21 cm⁻¹, 2.5 km/s, 4.7 ps, 4.8%; branch 3 at q = (0, 1/5, 0), ×2, 34 cm⁻¹, 4.0 km/s, 1.9 ps, 4.7%; branch 2 at q = (0, 0, 1/3), ×2, 26 cm⁻¹, 2.5 km/s, 3.0 ps, 4.3%; branch 1 at q = (0, 1/5, 1/3), ×4, 32 cm⁻¹, 2.4 km/s, 2.2 ps, 4.1%; branch 2 at q = (1/7, 1/5, 0), ×4, 30 cm⁻¹, 2.4 km/s, 2.0 ps, 3.3%. The modes nearest Γ also stand for the longer waves that the mesh misses, so their shares, and those of the lowest frequencies, depend on the mesh. The four-phonon rates are sampled at random, so the lifetime and share of a mode that is scattered mostly that way can be far off.", "It would be 10% higher without four-phonon scattering, the same with one isotope of each element, and the same by relaxation times. Tunnelling between modes gives 90% of it, or 1.5 W/(m K), which is left out of the shares of the heat above. Our own correction for the longest sound waves, which phono3py's mesh samples poorly, gives 2% of the conductivity. In grains of 100 nm, whose walls scatter every phonon, it is 1.60 W/(m K), or 99% as much. That includes 1.5 W/(m K) of tunnelling, which was calculated again with the walls' scattering added to the modes' widths. Of the heat in those grains, tunnelling aside, half is carried below 37 cm⁻¹ and nine tenths below 151, and the lowest three branches carry 75%. With tunnelling, the conductivity within such a grain is 1.51 W/(m K) along a, 1.82 along b and 1.45 along c. Tunnelling isn't calculated again for the mean values without four-phonon scattering and with one isotope of each element, but is held at 1.5 W/(m K).", "By the fitted force constants, the lowest optical mode at Γ is 49 cm⁻¹, with 49% of its kinetic energy on O (19% on O4 and 13% on O3) and 36% on Cd; and the lowest mode of the waves that double the cell, at q = (0, 0, 1/2), is 33 cm⁻¹, moving the atoms mostly along b, with 46% of its kinetic energy on O (10% on O4 and 10% on O3), 29% on Cd and 14% on S. Under 40 cm⁻¹ the fit can be off by tens of cm⁻¹, and can hide a weak instability. A mode can be low because its atoms are heavy, so these shares needn't show which atom is held most loosely.", "At 600 K its phonons are strongly damped. Heat then also shifts their frequencies, which is left out, and can change the value by a third or more. The widths and the four-phonon share may be too high, and the conductivity too low, since the crystal has stiff bonds, with phonons up to 3511 cm⁻¹, and where such bonds swing, as in a molecular ion, this method can overstate four-phonon scattering. Hydrogen's zero-point motion is large, and its effect on the force constants is left out. In our test, r²SCAN gave LiH 1.5 times its measured conductivity, and NaH 3 times a pressed pellet's.", "A separate calculation of its harmonic spectrum, by frozen waves, found no imaginary mode at its own wavevectors."]}, "run_times": {"this_property": ["Drawing of randomly displaced supercells: 7 s on 4 vCPUs (Intel Xeon).", "r²SCAN single point, 74 runs: from 8 s (150 atoms, 3 k-points) to 67 s (250 atoms, 4 k-points) on 16 vCPUs, summing to 34 min.", "r²SCAN DFPT permittivity and Born charges with their ground state (50 atoms, 16 k-points, further k-points of its own for the field's response): 50 s on 16 vCPUs (Intel Xeon).", "phono3py and FourPhonon, phonon Boltzmann transport with three-phonon scattering and randomly sampled four-phonon processes, after a fit of force constants to given forces (50 atoms, 105 three-phonon q-points): 24 min on 16 vCPUs (AMD EPYC).", "Together these used 16 vCPU-hours."]}}